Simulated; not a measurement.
{"subject": "Diffusion of one V adatom on bare α-Al₂O₃(0001)", "series": ["Adatoms on bare α-Al₂O₃(0001), in which the adatom changes", "V adatoms on bare faces of compounds and semiconductors, in which the substrate changes"], "substrate": "The cell has Al₅₆O₈₄ and one adatom, in 12.58 × 12.58 Å at 120°, and is 22.3 Å high. The slab was cut from the bulk crystal, with 4 Al–O₃–Al layers, of which the lowest is held. Its back is bare. Its lattice constants are r²SCAN+rVV10's. The clean slab was relaxed in each semilocal method, also from one random shake, which found nothing lower by over 0.02 eV.", "method": {"r²SCAN+rVV10": "Plane-wave PAW in the DFT code, with a cutoff of 570 eV (the middle of a smooth one), 2 × 2 k-points centred on Γ, Gaussian smearing of 0.01 eV extrapolated to zero, and a dipole correction. Spin is collinear, with a free moment. Each site and saddle is converged to 0.03 eV/Å on DFT's own forces, and each saddle's DFT curvature along its path is negative or nearly zero, unless a doubt says otherwise. Forces had an SCF tolerance of 1e-6 eV an atom, which is looser than the default. Each energy had the default, and the program's search for lower electronic states.", "rev-vdW-DF2": "Converged in the same way in the same cell, with a cutoff of 510 eV. Its points began at r²SCAN+rVV10's, and it had no search of its own for other sites or paths.", "PBEsol": "Converged in the same way in the same cell, with a cutoff of 510 eV. Its points began at r²SCAN+rVV10's, and it had no search of its own for other sites or paths.", "HSE06+D3(BJ)": "Single points on r²SCAN+rVV10's structures, at 510 eV, with the search for lower electronic states. D3 has its published weights, under which its coefficients can jump along a path, so the barriers are HSE06's without it. Only each route's highest saddle was repeated.", "search": "The learned potential PET-OMat-S v1.0.0, corrected to this case's 188 r²SCAN+rVV10 points, proposed the structures. From 11 unlike places it found 5 sites and traced 20 paths between sites. Exchange with the surface's atoms isn't covered. Every energy here is DFT's, but which sites a saddle joins, and the stability of each point in other directions, rest on that corrected potential. Routes that stop at a minimum beneath the surface weren't sought.", "left_out": "The energies have no zero-point or thermal part, and no spin–orbit coupling. The cell is neutral, and the surface has no defects but those named."}, "known_errors": ["Against 87 measured barriers on flat faces, mostly of metals, r²SCAN+rVV10's median error is 26% (0.08 eV), more often too high than too low, which misses our mark of 20%. Between cases that share an adatom or a substrate and differ by over 0.1 eV, it has the right order in 169 of 186 pairs, with a mean error of 47% of the mean difference. The measurements have errors too, and those of different laboratories sometimes differ severalfold. Only 9 of them aren't on metals (Ge(001), Si(001), TiO2(110), graphene), and there the median error is 31% (0.09 eV), or 26% in PBEsol.", "Against 26 measured adsorption energies of metal atoms, nearly all on metals, r²SCAN+rVV10's median error is 26% (0.53 eV; always guessing the measured median gives 15%), and it binds too strongly in 21. That misses our mark of 10%.", "A harder search from other starts, begun on another potential, was made for 19 random cases of this sort (4 slower ones, on the less symmetric faces above all, had not ended, and may do worse). It changed 1 of 18 barriers by over 0.03 eV (+0.12 eV), and 3 more had a value in only one of the searches. Rearranged structures are only met by chance, and it met one over 0.1 eV below the usual search's lowest in 4 of those cases. In one its lowest site was 0.1 eV (3%) lower.", "Thicker or wider slabs of this sort weren't tried with an adatom."], "meanings": "An adsorption energy is from the clean slab and the free atom, and is negative where the atom binds. A barrier for hopping is the highest saddle on the lowest route that was found from the adatom's lowest site to a copy of it, less that site's energy. A structure counts as rearranged, and not as a site, if an atom of the slab has left its place, or if the adatom lies over 2 Å below where it would touch the slab from above (by covalent radii).", "doubts": ["Some of these results are doubtful; see the notes after them."], "energies_eV": {"adsorption energy": {"r²SCAN+rVV10": -3.097, "rev-vdW-DF2": -2.818, "PBEsol": -2.883, "HSE06+D3(BJ)": -2.93}}, "not_found": ["PBEsol lacks a value where it didn't converge on such a point near the leading method's.", "The barrier for hopping in the easiest direction isn't given in r²SCAN+rVV10, rev-vdW-DF2 and HSE06, as r²SCAN+rVV10's lowest route runs below the site from which it starts, by 0.41 eV on the corrected potential (though DFT converged no well as deep), so the atom may be trapped on the way. That route's top lies 1.06, 0.99 and 1.05 eV above the site."], "agreement_between_methods": ["The adsorption energy spans 0.279 eV among these 4 methods, or 10% of their mean size.", "They agree on the sign of each energy that more than one of them gives."], "sites_and_saddles_in_r²SCAN+rVV10": {"lowest site": {"nearest_neighbours_A": "1 O at 2.03, 1 O at 2.06, 1 O at 2.11, 1 Al at 2.77, 1 Al at 2.83, 1 Al at 2.86", "height_over_the_clean_slab's_outermost_atom_A": 1.29, "most_displaced_atom_of_the_slab": "Al, by 0.60 Å", "adatom's_Bader_charge_e": 1.0, "adatom's_Hirshfeld_moment_muB": 3.49, "cell's_moment_muB": 5.0, "highest_filled_and_lowest_empty_level_at_the_sampled_k_points_from_the_vacuum_eV": {"r²SCAN+rVV10": [-4.1, -2.47], "HSE06+D3(BJ)": [-4.44, -2.34]}, "atoms_around_the_adatom_A": "V 0.00 0.00 0.00; O -0.32 1.37 -1.47; O 1.34 -0.59 -1.45; O -1.18 -1.01 -1.43; Al -0.06 -0.05 -2.76; Al 2.66 0.46 -0.86; Al -1.88 1.98 -0.84; Al -0.99 -2.71 -1.89; O 2.36 2.04 -1.49; Al 0.85 2.49 -2.32; O -3.13 0.96 -1.46; Al 1.76 -2.16 -2.28; O 0.59 -3.24 -1.47; Al -2.76 -0.56 -2.27; O 1.11 1.06 -3.63; O 0.29 -1.70 -3.56; O -1.65 0.35 -3.63"}, "saddle of the hop, whose barrier isn't given": {"energy_over_the_lowest_site_eV": 1.065, "nearest_neighbours_A": "1 O at 2.06, 1 O at 2.10, 1 O at 2.66, 1 Al at 2.68, 1 Al at 2.89", "height_over_the_clean_slab's_outermost_atom_A": 1.47, "most_displaced_atom_of_the_slab": "Al, by 0.65 Å", "adatom's_Bader_charge_e": 0.85, "adatom's_Hirshfeld_moment_muB": 3.13, "cell's_moment_muB": 3.0, "highest_filled_and_lowest_empty_level_at_the_sampled_k_points_from_the_vacuum_eV": {"r²SCAN+rVV10": [-4.05, -2.88], "HSE06+D3(BJ)": [-4.1, -2.41]}, "adatom's_rough_share_of_the_motion_along_the_path": 0.83, "atoms_around_the_adatom_A": "V 0.00 0.00 0.00; O 1.02 -0.75 -1.63; O -0.75 1.16 -1.58; O -1.55 -1.39 -1.65; Al -0.46 -0.35 -2.62; Al 1.32 -2.39 -0.96; O 1.98 1.69 -1.64; Al 0.45 2.35 -2.12; Al -3.10 -0.82 -1.18; Al 2.27 0.21 -2.75; O 0.09 -3.41 -1.66; O -3.40 0.80 -1.60; O 0.68 0.72 -3.74; Al -2.26 1.74 -2.72; O 3.63 -0.32 -1.59"}}, "clean_surface": {"band_edges_on_a_Γ_centred_3x3_mesh_from_the_vacuum_eV": {"r²SCAN+rVV10": [-6.64, -1.28], "HSE06+D3(BJ)": [-7.36, -1.19]}, "the_same_at_the_k_points_of_the_adatom's_runs,_which_can_miss_the_edges": {"r²SCAN+rVV10": [-6.65, -1.28], "HSE06+D3(BJ)": [-7.36, -1.19]}}, "free_atom": {"moment_muB": {"r²SCAN+rVV10": 5.0, "rev-vdW-DF2": 5.0, "PBEsol": 5.0, "HSE06+D3(BJ)": 5.0}, "has_fractional_occupations_in": ["rev-vdW-DF2", "PBEsol"], "note": "Each is that method's lowest state, while the real atom has 3 unpaired electrons (by ASE's table)."}, "notes_on_the_results": {"doubts": ["The search in r²SCAN+rVV10 ended with a site or path that DFT hadn't converged and that might change a barrier.", "In r²SCAN+rVV10, rev-vdW-DF2 and HSE06+D3(BJ) the spin differs between a site and its saddle. The barrier assumes that it changes freely, and a crossing of the two states elsewhere on the path could lie higher."]}, "run_times": ["r²SCAN+rVV10 relaxation of a clean slab (140 atoms): 122 s on 16 vCPUs (AMD EPYC).", "search for sites and paths on the learned potential PET-OMat-S v1.0.0 (141 atoms): 930 s on 16 vCPUs (AMD EPYC).", "r²SCAN+rVV10 single points that steer the search in the DFT code, 29 runs (141 atoms): 18 to 57 s each on one H100.", "search for sites and paths on the learned potential PET-OMat-S v1.0.0, corrected to the DFT points so far, 7 runs (141 atoms): 5,104 to 11,617 s each on 16 vCPUs (AMD EPYC, Intel Xeon).", "r²SCAN+rVV10 points that settle a minimum, and its search for lower states, in the DFT code, 2 runs (141 atoms): 113 to 161 s each on one H100.", "r²SCAN+rVV10 points that settle a saddle, and its search for lower states, in the DFT code, 14 runs (141 atoms): 58 to 259 s each on one H100.", "r²SCAN+rVV10 single point of a clean slab, with the search for lower states, in the DFT code (140 atoms): 86 s on 16 vCPUs (AMD EPYC).", "r²SCAN+rVV10 states of a free atom in the DFT code (1 atoms): 83 s on 8 vCPUs (AMD EPYC).", "r²SCAN+rVV10 single point of a clean slab, for its band edges, in the DFT code (140 atoms): 7 s on one H200.", "r²SCAN+rVV10 single points for the adatom's vibrations in the DFT code, 2 runs (141 atoms): 26 to 39 s each on one H100.", "rev-vdW-DF2 relaxation of a clean slab, 2 runs (140 atoms): 38 to 156 s each on 16 vCPUs (AMD EPYC).", "rev-vdW-DF2 single point of a clean slab, with the search for lower states, in the DFT code (140 atoms): 111 s on 16 vCPUs (AMD EPYC).", "rev-vdW-DF2 states of a free atom in the DFT code (1 atoms): 82 s on 8 vCPUs (AMD EPYC).", "rev-vdW-DF2 points that settle a minimum, and its search for lower states, in the DFT code (141 atoms): 44 s on one H100.", "rev-vdW-DF2 points that settle a saddle, and its search for lower states, in the DFT code (141 atoms): 153 s on one H100.", "PBEsol relaxation of a clean slab, 2 runs (140 atoms): 20 to 128 s each on 16 vCPUs (AMD EPYC).", "PBEsol single point of a clean slab, with the search for lower states, in the DFT code (140 atoms): 84 s on 16 vCPUs (AMD EPYC).", "PBEsol states of a free atom in the DFT code (1 atoms): 27 s on 8 vCPUs (AMD EPYC).", "PBEsol points that settle a minimum, and its search for lower states, in the DFT code (141 atoms): 39 s on one H100.", "PBEsol points that settle a saddle, and its search for lower states, in the DFT code (141 atoms): 75 s on one H100.", "HSE06+D3(BJ) single point of a clean slab, with the search for lower states, in the DFT code (140 atoms): 36 s on one H200.", "HSE06+D3(BJ) states of a free atom in the DFT code (1 atoms): 191 s on 8 vCPUs (Intel Xeon).", "HSE06+D3(BJ) single point of a clean slab, for its band edges, in the DFT code (140 atoms): 9 s on one H200.", "HSE06+D3(BJ) single points, with the search for lower states, in the DFT code (141 atoms): 172 s on one H100."]}